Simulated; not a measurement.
{"formula": "Cu3MgCr4O12", "space_group": "Im-3", "property": "band gap", "method": {"name": "HSE06, without phonons or spin–orbit coupling", "program": "dft", "known_error": "In our tests HSE06 left no gap in two magnets that are measured to have one of about 1 eV or more."}, "notes": ["The calculation keeps the crystal's symmetry, so it could miss a gap that needs orbitals or charges to order, or atoms to pair.", "The remaining notes are on the crystal's structure and ground state.", "r²SCAN binds monovalent Cu in oxides too weakly against divalent Cu and the metal, by about 0.1 eV for each Cu atom in our test against measurement. So it makes Cu₂O unstable against CuO and Cu, though the real one is stable.", "r²SCAN+U can choose the wrong magnetic order, or give one to a crystal that really has none."], "caution": "Some of these results are doubtful; see the notes after them.", "structure": {"cell": {"a": 7.201}, "sites": [["Cu", "6b", 0, 0.5, 0.5], ["Mg", "2a", 0, 0, 0], ["Cr", "8c", 0.25, 0.25, 0.25], ["O", "24g", 0, 0.1719, 0.307]], "relaxed_in": "r²SCAN+U (U = 1 eV on Cr)", "starting_structure": "a calculated one from the Alexandria database"}, "values": {"band_gap_eV": 0.0, "sizes_of_the_largest_moments_within_atomic_spheres_μB": {"Cr": 2.27}}, "ground_state": {"method": "r²SCAN+U", "program": "dft", "energy_above_hull_meV_per_atom": 71, "band_gap_eV": 0.0, "magnetic_order": "antiferromagnetic"}, "notes_on_the_results": {"notes": ["Those differ slightly, which adds to the error of any difference between the runs, and can by itself fail a check.", "HSE06's run for the gap ends with other moments than the ground state's: the net moment per formula unit goes from 0.00 to 1.00 μB.", "The remaining notes are on the crystal's structure and ground state.", "The ground state's Fermi level lies about 0.2 eV below a gap of about 0.5 eV, with 2 holes between them for every 40 atoms.", "The crystal comes out as a metal with its U, which suits insulators: a U favours moments, and an order of charges or orbitals that would open a gap can be missed."]}, "run_times": {"this_property": ["HSE06 single point with band energies (40 atoms, 54 k-points, bands at 5 k-points, spin-polarised): 3.4 min on 32 vCPUs (Intel Xeon).", "PBEsol+U single point, 6 runs (40 atoms, 2×2×2 k-mesh, spin-polarised): 15 to 42 s each on 4 vCPUs, summing to 3.1 min.", "PBEsol+U search for the lowest filling of the orbitals (40 atoms, 2×2×2 k-mesh, spin-polarised, light settings): 2.4 min on 4 vCPUs (Intel Xeon).", "HSE06 single point with band energies (40 atoms, 54 k-points, bands at 5 k-points, spin-polarised): 21 min on 32 vCPUs (Intel Xeon).", "Together these used 13 vCPU-hours."]}}